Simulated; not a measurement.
{"material": "amorphous Si₀.₆Tb₀.₄O₁.₈ on monolayer WS₂", "family": "amorphous insulators on monolayer channels", "design": {"channel": "WS2", "host": "Si", "guest": "Tb", "share": 0.4, "nitrogen": 0}, "what": "band alignment of amorphous Si₀.₆Tb₀.₄O₁.₈ and monolayer WS₂, as the mean of 16 stacks", "method": "A stack is periodic, with one perfect trigonal prismatic sheet of 12 formula units between the two faces of a film of the insulator. The film was melted and quenched alone by the learned potential PET-MAD, with every mass set to 25 u, and four hydrogens on each face, which extra anions balance (two H₂O in an oxide). Restraints kept it within 21 Å, the anions apart, and each hydrogen on an anion near its face. That potential, with D3's dispersion, laid the sheet on the film and set the stack's height. Then r²SCAN+rVV10 relaxed its atoms for up to about eight steps at Γ, and r²SCAN at one other k-point lined up the sheet and the film's middle by the potentials at their atoms. The insulator's edges are medians over 6 cells of the glass alone, which PET-MAD quenched and r²SCAN relaxed. They are from PBE0 with 1/ε∞ of exact exchange, in one snapshot of PET-MAD's zero-point and 300 K vibrations. The sheet is cut from the 2H crystal, as r²SCAN+rVV10 relaxes that. Its edges are the free sheet's in HSE06, each moved as spin–orbit coupling moves r²SCAN's. The code is our DFT code, but for the crystal, the spin–orbit shifts and the glass's ε∞, which are VASP's. The optical permittivity is from r²SCAN in VASP.", "check_against_measurements": {"summary": "This method failed its check, against 20 barriers for holes by photoemission on MoS₂ and WS₂ of one or more layers. A change of insulator was 1.31 eV off (root mean square), where 0.5 was allowed and predicting no change gives 1.28. The values were 1.0 eV off, and the worst, one each of TiO₂ and ZnO, 2.5 eV. Three changes of channel on silica were 0.95 eV off, against 0.57. Six conduction edges by internal photoemission were from 0.4 eV too low to 1.4 eV too high. These figures are from before hydrogen was tethered to the anions in the melt. The channel's gap, which the barrier for electrons subtracts, is unchecked, as are the density, the permittivity and the bonds.", "properties": {}}, "known_limit": "Where our DFT code holds a lanthanide's 4f shell in the core, it uses pslibrary's PAW files with an added f projector. That projector was set by agreement with VASP, so a repeat in VASP isn't wholly independent.", "caveats": ["The barriers rest on the dipoles of the film's faces, which the potential and the assumed amount of hydrogen set, and the standard errors leave that out. The potential feels no long-range field, and nothing keeps a film unpolarised. So a stack's barriers are for the film's middle, between faces whose own can differ by 2 eV. An insulator that is grown on a sheet may meet it quite differently, and its screening of the sheet's gap isn't included.", "A stack has a gap if r²SCAN gives it over 0.3 eV at its one k-point. The others are averaged in, and the mean is unsound if they are the majority.", "The learned potential treated Tb as Y. DFT has Tb with its 4f shell in the core, so the edges leave out any 4f levels.", "By our own rule, a cell is partly crystallised if its cations' strongest Bragg peak is over half a perfect crystal's. Glassy ones have 0.15 to 0.4 of it, and some lie between.", "The hybrid's gaps of these glasses can miss those of real films by about 2 eV either way. Silica's is 9.9 eV against a measured 8.9 (Afanas'ev and Stesmans, 2000).", "The quick quench leaves defects in some films, such as molecules of water, or silicon with under four anions."], "against_photoemission": "This very pair wasn't compared. In the check's SiO₂ on monolayer WS₂, the barrier for holes is 0.97 eV above one group's measured value. In the check's SiO₂ on multilayer WS₂, the insulator's conduction edge over the channel's valence edge is 0.59 eV above one group's measured value, and the barrier for holes is 0.85 eV above one group's measured value. This design may miss by another amount.", "percent_of_stacks_with_a_gap": 100.0, "channel_gap_ev": 2.09, "values": {"electron_barrier_ev": 2.504, "hole_barrier_ev": 2.789, "insulator_gap_ev": 7.383, "density_g_cm3": 4.572, "optical_permittivity": 2.786}, "standard_errors_of_sampling": {"electron_barrier_ev": 0.126, "hole_barrier_ev": 0.133, "insulator_gap_ev": 0.075, "density_g_cm3": 0.077, "optical_permittivity": 0.039}, "standard_deviation_between_stacks_ev": 0.45, "with_the_glass_edges_from": {"r2scan": {"electron_barrier_ev": 1.623, "hole_barrier_ev": 1.192}, "hse06": {"electron_barrier_ev": 1.941, "hole_barrier_ev": 1.957}, "dielectric_dependent_pbe0_at_rest": {"electron_barrier_ev": 2.629, "hole_barrier_ev": 3.062}}, "partly_crystallised_but_counted_with_the_rest": {"stacks": "0 of 16", "cells_of_the_glass": "0 of 6"}, "estimate_for_four_sheets": {"how": "No such stack was calculated. Four free sheets' edges are placed by the potentials at their outermost sheet's atoms, in the monolayer's line-up. They are from a 6×6 k-mesh, which can widen the gap by about 0.1 eV.", "electron_barrier_ev": 2.539, "hole_barrier_ev": 3.17, "channel_gap_ev": 1.674}, "definitions": "The barrier for holes is the channel's valence edge less the insulator's, and that for electrons is the insulator's conduction edge less the channel's. By our own rule, the glass's valence edge passes over one filled level for every 20 anions, which in oxides usually puts it 0.2 to 0.7 eV under the highest, and with nitrogen can put it further. Its conduction edge passes over up to as many empty levels that are spread over fewer than ten atoms.", "run_times": ["r²SCAN and HSE06 on the channel in our DFT code, 2 runs (3 to 12 atoms): 22 to 28 s each on 16 vCPUs (AMD EPYC, Intel Xeon).", "melt, quench and vibrations of the glass with PET-MAD, 6 runs (112 atoms): 1,760 to 2,272 s each on 4 vCPUs (AMD EPYC, Intel Xeon).", "r²SCAN relaxation of the glass in our DFT code, 6 runs (112 atoms): 105 to 449 s each on 16 vCPUs (AMD EPYC, Intel Xeon).", "levels of the glass in our DFT code, once with HSE06 and twice with dielectric-dependent PBE0, 6 runs (112 atoms): 232 to 529 s each on 16 vCPUs (AMD EPYC, Intel Xeon).", "melt and quench of the film with PET-MAD, 16 runs (124 atoms): 1,040 to 4,933 s each on 4 vCPUs (AMD EPYC, Intel Xeon).", "relaxation of the sheet on the film with PET-MAD and D3, 16 runs (160 atoms): 317 to 821 s each on 4 vCPUs (AMD EPYC, Intel Xeon).", "r²SCAN+rVV10 relaxation of the stack in our DFT code, 16 runs (160 atoms): 62 to 259 s each on 16 vCPUs (AMD EPYC, Intel Xeon)."]}